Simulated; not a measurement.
{"formula": "Sr2SiS4", "space_group": "Pnma", "property": "orbital make-up of the electronic states", "method": {"name": "r²SCAN, with Löwdin's projections of the states", "program": "our DFT code", "known_error": "In our tests on 61 crystals, our DFT code and VASP agreed within 0.05 eV on a centre and 1 point on a share nine times in ten, but another choice of orbitals often changes a share by 10 to 60% of itself, and typically moves a centre by 0.1 eV, or by 0.3 for an early metal's d and 0.7 for a metal's p."}, "notes": ["Our DFT code projects the states on free atoms' orbitals, made orthogonal by Löwdin's method, and our own script averages over energy, so counts and shares are approximate.", "A shell's centre is the mean energy of the middle 80% of its filled states, over all its element's atoms, and its marks are the means around their 10% and 90% points. Its count includes its share of the bonds, so a formally empty shell has one too.", "Energies are from the valence-band top, and states are counted down to −17 eV. A shell may have gaps between its marks, so its centre is a mean and needn't be a level. Weight in a distant band can pull a mark far out, and the centre too.", "The shares of the highest filled and the lowest empty state are means over any states that are degenerate with them. Those within 0.3 eV can differ, since a flatter band nearby can outweigh that state.", "The empty d shell of Sr is projected on for the shares, and not for the counts.", "The d shell of Sr is wide enough to take in part of the neighbours' states, so its weight in the filled states can be too high.", "The remaining notes are on the crystal's structure and ground state.", "The gap in r²SCAN is typically 20 to 30% too narrow, by our tests."], "caution": "Some of these results are doubtful; see the notes after them.", "structure": {"cell": {"a": 8.485, "b": 6.669, "c": 12.085}, "sites": [["Sr", "4c", 0.0214, 0.25, 0.1713], ["Sr", "4c", 0.3764, 0.25, 0.9327], ["Si", "4c", 0.2765, 0.25, 0.5728], ["S", "4c", 0.0229, 0.25, 0.9139], ["S", "4c", 0.1933, 0.25, 0.4069], ["S", "8d", 0.1748, 0.506, 0.6456]], "relaxed_in": "r²SCAN", "starting_structure": "a calculated one from the Open Quantum Materials Database"}, "values": {"filled_shells": {"Si 3p": {"electrons_per_atom": 2.2, "centre_eV": null, "lower_mark_eV": null, "upper_mark_eV": -3.1}, "S 3p": {"electrons_per_atom": 5.1, "centre_eV": -1.94, "lower_mark_eV": -4.5, "upper_mark_eV": -0.4}}, "shares_within_0.3_eV_of_the_valence_band_top_percent": {"S 3p": 93, "Sr 4d": 5, "the rest": 2}, "shares_within_0.3_eV_of_the_conduction_band_bottom_percent": {"Sr 4d": 29, "S 3p": 15, "Si 3p": 4, "the rest": 53}, "shares_of_the_highest_filled_state_percent": {"S 3p": 97, "Sr 4d": 2, "the rest": 1}, "shares_of_the_lowest_empty_state_percent": {"S 3p": 17, "Sr 4d": 14, "Si 3p": 2, "the rest": 68}}, "ground_state": {"method": "r²SCAN", "program": "our DFT code", "energy_above_hull_meV_per_atom": 46, "magnetic_order": "none"}, "notes_on_the_results": {"notes": ["Part of Si 3p lies far down, among the s bands, which pull its lower mark down to −12.0 eV, and can pull its centre too, which comes out at −6.83 eV, so neither is given as a value.", "The rest of the states lies in shells that aren't named, such as most elements' outer s, or in no orbital, as between the atoms. At the conduction-band bottom it is so large that the named shells are a poor description. Most metals' empty p shells aren't projected on, so their neighbours' counts and shares take in part of that weight.", "The remaining notes are on the crystal's structure and ground state.", "The crystal lies 46 meV per atom above another structure of this formula, one from the Materials Project in space group P2_1/m."]}, "run_times": {"this_property": ["Our DFT code, r²SCAN single point with density of states, 2 runs (28 atoms, 36 k-points, 315-point k-mesh for the density of states): 34 to 52 s each on 16 vCPUs (AMD EPYC).", "Of these, the runs added for the analysis of the shells (methods run: r²SCAN) used 14 vCPU-minutes.", "Of these, the runs added for the analysis of the band edges (methods run: r²SCAN) used 9.1 vCPU-minutes.", "A calculation may also rest on runs that weren't added for it."]}}